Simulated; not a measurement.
{"formula": "Na2ZnGe2Se6", "space_group": "I4/mcm", "property": "an insulator's quasiparticle gap, as photoemission measures it", "method": {"name": "G₀W₀, starting from the crystal as relaxed in r²SCAN+rVV10", "program": "dft", "settings": {"start": "PBE"}, "as_run": ["G₀W₀ from PBE, by the DFT code, on the structure that r²SCAN+rVV10 relaxed in the DFT code, with the screening's full dependence on frequency and without spin–orbit coupling or phonons."], "by_quantity": ["band gap, least direct gap: G₀W₀ from PBE"], "in_general": "One step of many-body perturbation theory corrects a starting functional's band edges for screened exchange and correlation. Excitons, phonons and spin–orbit coupling, which usually lower absorption edges, are left out. Started from r²SCAN it averaged 0.1 eV above 24 simple solids' measured gaps, and started from HSE06 0.3, scattering by 0.2. From r²SCAN, shallow filled d levels left gaps too narrow, by 1.4 eV in CuCl and 0.5 in ZnO, probably partly because our basis is incomplete. The DFT code calculates the quasiparticle levels. Our own scripts extrapolate them in plane waves and k-points, interpolate the corrections onto the crystal's denser bands, and for heavy atoms may estimate spin–orbit coupling from its effect in r²SCAN.", "caveats": ["One step of GW depends on its start. From PBE it usually leaves gaps too narrow, most with shallow filled d levels, or where it more than doubles PBE's gap."]}, "notes": ["G₀W₀ from PBE, by the DFT code, on the structure that r²SCAN+rVV10 relaxed in the DFT code, with the screening's full dependence on frequency and without spin–orbit coupling or phonons."], "caution": "Some of these results are doubtful; see the notes after them.", "values": {"band_gap_by_G₀W₀_from_PBE_in_eV": 2.55, "least_direct_gap_by_G₀W₀_from_PBE_in_eV": 2.71, "excess_of_the_least_direct_gap_over_the_band_gap_by_G₀W₀_from_PBE_in_eV": 0.16}, "structure": {"cell": {"a": 7.745, "c": 18.72}, "sites": [["Na", "8f", 0, 0, 0.1163], ["Zn", "4b", 0, 0.5, 0.25], ["Ge", "8g", 0, 0.5, 0.0857], ["Se", "8h", 0.164, 0.664, 0], ["Se", "16l", 0.1691, 0.6691, 0.3379]], "relaxed_in": "r²SCAN+rVV10", "starting_structure": "a measured one from the Crystallography Open Database"}, "notes_on_the_results": {"notes": ["Band gap by G₀W₀: 2.55 eV, indirect, from a point near k = (0.24, 0.24, 0) to the zone-boundary point k = (0, 0, 1). The least direct gap is 2.71 eV, at the zone-boundary point k = (0, 0, 1). Here k is in the reciprocal axes of the conventional cell.", "In PBE, G₀W₀'s two edge states lie 1.34 eV apart. With bare exact exchange in place of PBE's exchange and correlation they would lie 7.9 eV apart, so screening takes back 5.4 eV. The quasiparticles' weights Z are 0.75 at the top and 0.77 at the bottom.", "Convergence: 9 k-points, with the screening and the empty bands cut off at 100 eV, give an unconverged 2.50 eV. Extrapolating the mesh, from 4 and 9 points, changes that by +0.05 eV. Extrapolating the basis, by runs with harder PAW files and cutoffs of up to 260 eV on a coarser mesh, and by a remainder that is fitted to higher cutoffs in small cells, changes it by +0.01 eV. An edge lies between the mesh's points, where the correction is interpolated. The numerical error is about ±0.07 eV, mostly from the basis.", "Spin–orbit coupling narrows r²SCAN's gap by 0.02 eV."], "on_the_method": {"caveats": ["An edge lies between the mesh's points, where the correction is interpolated. The numerical error is about ±0.07 eV, mostly from the basis."], "uncertainty_of_the_calculation": {"band gap": "0.07 eV"}}}, "run_times": {"this_calculation": ["G₀W₀@PBE quasiparticle energies with their ground state, 3 runs (22 atoms): from 95 s (1 k-point, 1,429 bands, 100 eV screening cutoff) to 13 min (1 k-point, 1,534 bands, 105 eV screening cutoff) on 4 vCPUs (AMD EPYC), summing to 24 min.", "G₀W₀@PBE quasiparticle energies with their ground state, 2 runs (22 atoms): 6.5 min (9 k-points, 1,429 bands, 100 eV screening cutoff) and 7.9 min (1 k-point, 2,864 bands, 165 eV screening cutoff) on 16 vCPUs.", "G₀W₀@PBE quasiparticle energies with their ground state (22 atoms, 1 k-point, 5,507 bands, 260 eV screening cutoff): 9.6 min on 60 vCPUs (AMD EPYC).", "r²SCAN+rVV10 single point with band energies (22 atoms, 3×3×3 k-mesh, bands at 2 k-points): 17 s on 4 vCPUs (AMD EPYC).", "r²SCAN single point, 2 runs (22 atoms): 15 s (3×3×3 k-mesh) and 26 s (75 k-points) on 4 vCPUs (AMD EPYC).", "r²SCAN single point with band energies, 2 runs (22 atoms, 3×3×3 k-mesh): 7 s (bands at 17 k-points) and 13 s (bands at 41 k-points) on 16 vCPUs (AMD EPYC).", "r²SCAN single point with band energies (22 atoms, 3×3×3 k-mesh, bands at 2 k-points): 12 s on 4 vCPUs (AMD EPYC).", "r²SCAN+SOC single point with band energies (22 atoms, 3×3×3 k-mesh, with a search for the band edges over many further k-points): 36 s on 16 vCPUs (Intel Xeon).", "Together these used 15 vCPU-hours."]}}